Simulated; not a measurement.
{"formula": "K3Ag2VCl9", "space_group": "P-3m1", "property": "magnetic ground state among collinear orders", "method": {"name": "r²SCAN+U+rVV10 (U = 1 eV on V)", "program": "dft", "known_error": "On oxides and halides with a U in our tests, it told rightly whether a magnet has a net moment or is an antiferromagnet in 158 of 184, missed measured ordered moments by 0.3 μB on average, and gave an order to 10 of 11 that really have none. Its competing phases and elements may have used any of our builds. Put on one zero, their energies agreed within 0.13 meV per atom in nine of ten, but about one magnetic run in fifty ended in another state."}, "notes": ["The moments are spins alone, and a site's is that within a sphere whose radius is about 0.4 of its atom's shortest bond.", "A label such as Cl1 counts that element's sites, in the structure's order."], "caution": "Some of these results are doubtful; see the notes after them.", "values": {"magnetic_order": "ferromagnetic", "kind_of_order_is_decided_in_this_method": true, "net_moment_μB_per_formula_unit": 3.0, "magnetisation_T": 0.092, "site_moments_μB": {"Ag": 0.21, "V": 1.78, "Cl1": 0.12}, "spin_polarisation_at_fermi_level_percent": -94, "whole_band_gap_of_the_insulating_spin_eV": 1.13, "list_of_orders": [{"order": "parallel spins", "energy_meV_per_magnetic_atom": 0}, {"order": "spins opposed in none of the V–V pairs at 7.09 Å and all at 8.76 Å", "energy_meV_per_magnetic_atom": 4.1}, {"order": "parallel spins with the moments on Ag reversed", "energy_meV_per_magnetic_atom": 19.6}, {"order": "spins opposed in 2/3 of the V–V pairs at 7.09 Å and all at 8.76 Å", "energy_meV_per_magnetic_atom": 47}]}, "structure": {"cell": {"a": 7.094, "c": 8.755}, "sites": [["K", "1a", 0, 0, 0], ["K", "2d", "1/3", "2/3", 0.3166], ["Ag", "2d", "1/3", "2/3", 0.832], ["V", "1b", 0, 0, 0.5], ["Cl", "3e", 0.5, 0, 0], ["Cl", "6i", 0.1593, 0.8407, 0.6556]], "relaxed_in": "r²SCAN+U+rVV10 (U = 1 eV on V)", "starting_structure": "a calculated one from the Alexandria database"}, "ground_state": {"method": "r²SCAN+U+rVV10", "program": "dft", "energy_above_hull_meV_per_atom": 39}, "notes_on_the_results": {"notes": ["By their coarse meshes of k-points, the list's energies can be several meV off.", "The polarisation is averaged over about 0.1 eV, and is negative since it favours the minority spin.", "The pairs that Cl bridges at over 140° are Ag–Cl–V at 5.02 Å (179°); and Ag–Cl–Ag at 5.04 Å (180°).", "This is the lowest state found from 14 collinear starts. The list's distances and energies, per V, are from rougher runs with fewer k-points, on the structure relaxed from parallel spins. With the two compared states relaxed and with the full k-points, the best other state lies 6.4 meV per V higher. The list leaves out further states, from +51 up.", "The electrons with a U may settle in several states, and this is the lowest that a search found in this cell.", "The ground state's Fermi level lies about 0.3 eV below a gap of about 0.8 eV, with 1 hole between them for every 15 atoms. It is a half-metal, with its gap in the majority spin. The polarisation's average reaches an edge of that gap, so the polarisation isn't a half-metal's 100% in the other spin, and the crystal may only be near one.", "The crystal comes out as a metal with its U, which suits insulators: a U favours moments, and an order of charges or orbitals that would open a gap can be missed."]}}